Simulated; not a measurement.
{"formula": "MgSb2O6", "space_group": "P4_2/mnm", "property": "Seebeck coefficient against doping and temperature", "of": {"carriers": "holes"}, "method": {"name": "Boltzmann equation at a constant relaxation time, on r²SCAN's bands with spin–orbit coupling", "program": "The DFT code and BoltzTraP2 26.3.1", "known_error": "In our only tests with gaps over 1 eV in r²SCAN, on three oxides and TiCoSb, whose gaps reach 2.2 eV, it fell short of all 14 measured coefficients, typically by a third. Our checks add no k-points between the lines that a note describes, so a value can occasionally be off by several times what they show, above all where many bands cross near an edge, as in a supercell."}, "notes": ["Each mass is that of one parabolic band with as many holes and the same conductivity or Seebeck coefficient.", "The values without an axis are for grains of all orientations side by side.", "While one sign of carrier conducts, the coefficient depends on how the relaxation time changes with energy, and not on its length. The second set of values has scattering in proportion to the density of states, which in doped crystals missed measurements by more, nearly always falling short, and sometimes had the wrong sign.", "The highest power factor is sought among the dopings of 10¹⁷ to 10²¹ per cm³ that give the coefficient the carriers' own sign, and leave the Fermi level within 0.5 eV of the gap.", "Doping only moves the Fermi level in the static crystal's bands, which is crude at 10²¹ per cm³. Phonon drag and polarons are left out, and whether the crystal can be so doped or so heated isn't calculated.", "The remaining notes are on the crystal's structure and ground state.", "The gap in r²SCAN is typically 20 to 30% too narrow, by our tests."], "values": {"net_doping_per_cm3": [1e+18, 1e+19, 1e+20, 1e+21], "seebeck_coefficient_microvolt_per_K": {"300 K": [550, 353, 169, 48], "600 K": [644, 446, 253, 94], "900 K": [701, 502, 307, 134]}, "seebeck_coefficient_with_scattering_by_density_of_states_microvolt_per_K": {"300 K": [500, 304, 124, 17], "600 K": [586, 389, 197, 42], "900 K": [637, 439, 244, 71]}, "seebeck_coefficient_by_axis_microvolt_per_K": {"a": {"300 K": [550, 353, 169, 49], "600 K": [644, 446, 253, 94], "900 K": [700, 502, 306, 133]}, "c": {"300 K": [550, 353, 169, 44], "600 K": [644, 446, 253, 94], "900 K": [702, 504, 309, 138]}}, "conductivity_over_relaxation_time_1e18_per_ohm_m_s": {"300 K": [0.017, 0.17, 1.7, 14], "600 K": [0.016, 0.16, 1.5, 13], "900 K": [0.014, 0.14, 1.4, 12]}, "conductivity_over_relaxation_time_by_axis_1e18_per_ohm_m_s": {"a": {"300 K": [0.019, 0.19, 1.8, 15], "600 K": [0.017, 0.17, 1.7, 14], "900 K": [0.015, 0.15, 1.5, 13]}, "c": {"300 K": [0.015, 0.14, 1.4, 12], "600 K": [0.013, 0.13, 1.3, 11], "900 K": [0.012, 0.12, 1.1, 9.9]}}, "fermi_level_below_the_valence_band_top_eV": {"300 K": [-0.1, -0.04, 0.04, 0.2], "600 K": [-0.26, -0.14, -0.01, 0.19], "900 K": [-0.44, -0.26, -0.08, 0.16]}, "conductivity_mass_in_electron_masses": {"300 K": [1.6, 1.6, 1.7, 2.0], "600 K": [1.8, 1.8, 1.8, 2.2], "900 K": [2.0, 2.0, 2.1, 2.4]}, "seebeck_mass_in_electron_masses": {"300 K": [1.6, 1.6, 1.6, 1.6], "600 K": [1.6, 1.6, 1.6, 1.7], "900 K": [1.7, 1.7, 1.7, 1.7]}, "highest_power_factor_over_relaxation_time_1e10_W_per_m_K2_s": {"300 K": 5.0, "600 K": 13, "900 K": 21}, "doping_at_that_power_factor_per_cm3": {"300 K": 2e+20, "600 K": 4e+20, "900 K": 8e+20}, "seebeck_coefficient_at_that_power_factor_microvolt_per_K": {"300 K": 138, "600 K": 147, "900 K": 152}, "gap_of_these_bands_eV": 2.12}, "structure": {"cell": {"a": 4.668, "c": 9.264}, "sites": [["Mg", "2a", 0, 0, 0], ["Sb", "4e", 0, 0, 0.3323], ["O", "4f", 0.3101, 0.3101, 0], ["O", "8j", 0.3016, 0.3016, 0.328]], "relaxed_in": "r²SCAN", "starting_structure": "a measured one from the Crystallography Open Database"}, "ground_state": {"method": "r²SCAN", "program": "dft", "energy_above_hull_meV_per_atom": 0, "magnetic_order": "none"}, "notes_on_the_results": {"notes": ["The bands have a gap of 2.12 eV, against a gap of 2.11 eV without spin–orbit coupling.", "Within 0.3 eV of their top, the valence bands have maxima at Γ (one valley).", "The sums count the calculated bands' states within 1.2 eV of the band edges, with BoltzTraP2's limit on the Fermi function's argument (fd._FD_XMAX) set to 60. For the second set, our script finds the mean squared velocity at each energy in bins of 0.005 meV, on up to eight randomly shifted k-meshes.", "BoltzTraP2 interpolated the bands from 199 k-points that symmetry leaves distinct, and misses further points near the edges by about 1 meV. The crystal's lattice planes lie up to 9.3 Å apart, so each k-point near a band edge was put on a line of 12 across the zone, at right angles to those planes. As a check, the sums were repeated with lines of half as many, and with a Fourier series that is smoother from one line to the next, each time with other random shifts. That changes the given tables of Seebeck coefficients and conductivities by 5% or less, with a coefficient's size taken as at least 86 μV/K and at most 500."]}, "run_times": {"this_property": ["r²SCAN+SOC single point with band energies, 4 runs (18 atoms, 75 k-points): from 12 s (bands at 22 k-points) to 58 s (bands at 130 k-points) on 16 vCPUs, summing to 1.7 min.", "BoltzTraP2, band interpolation and Boltzmann transport, 3 runs (18 atoms, 11 bands): from 9 s to 11 s (both of those: 199 irreducible k-points) on 4 vCPUs (AMD EPYC), summing to 29 s.", "BoltzTraP2, band interpolation and search for valleys (18 atoms, 11 bands, 75 irreducible k-points): 2 s on 4 vCPUs (AMD EPYC).", "Together these used 30 vCPU-minutes."]}}